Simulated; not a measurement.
{"formula": "Cu3VTe3S", "space_group": "R3m", "property": "point defect", "of": {"defect": "Te on S's site"}, "method": {"name": "HSE06 supercell at one k-point, with the atoms held where r²SCAN left them after a search in PBEsol, and corrected for its size", "program": "VASP 6.6.1, with our DFT code for the band gap and the permittivities, and pydefect 0.10.1 for the correction"}, "notes": ["Charges from +2 to −2 were calculated, in a supercell of 48 atoms whose images lie 9.9 Å apart. There, at one mean-value k-point, away from Γ, VASP relaxed 15 defect structures with PBEsol, and then, with r²SCAN, the best at each charge that the defect held. A relaxation stops, often at its first step in the second functional, once it is predicted to gain under 4 meV more in the first or 8 meV in the second, and that gain is counted. One that runs out of steps may have up to 50 meV left. The size correction (after Kumagai and Oba) uses a static permittivity of 9.6 to 10.3 by axis.", "An electron that might trap itself beside it wasn't sought. Only the nearest neighbours are listed, so longer bonds may be left out.", "The remaining notes are on the crystal's structure and ground state.", "r²SCAN puts Cu's and Ag's filled d levels too high, so such a compound's gap is typically 0.6 to 1.1 eV too narrow, and can close."], "structure": {"cell": {"a": 8.055, "c": 10.308}, "sites": [["Cu", "9b", 0.1599, 0.8401, 0], ["V", "3a", 0, 0, 0.1677], ["Te", "9b", 0.1727, 0.8273, 0.2496], ["S", "3a", 0, 0, 0.9538]], "relaxed_in": "r²SCAN", "starting_structure": "a calculated one, made by putting other elements into a structure from the Materials Project or the Crystallography Open Database and relaxing it with the learned potential PET-OMat"}, "values": {"host_band_gap_eV": 1.05, "stable_charges": [0], "transition_levels": []}, "ground_state": {"method": "r²SCAN", "program": "our DFT code", "energy_above_hull_meV_per_atom": 3, "magnetic_order": "none"}, "notes_on_the_results": {"notes": ["VASP then ran HSE06 on one of the defect's structures and on the perfect cell, with the atoms held. Those are the states that were stable in r²SCAN or might become so, and the hybrid hasn't tested any other charge. The valence-band top is the perfect cell's highest level, moved by r²SCAN's step from its k-point to the true top, and the gap of 1.0 eV is HSE06's by our DFT code. These values leave out spin–orbit coupling, which narrows the ground state's gap by 0.04 eV.", "The defect is neutral at every Fermi level, with no level found in the gap. No positive state was found to be stable in the gap. No negative state was found to be stable in the gap.", "Counting from the valence-band top, the study from r²SCAN's energies, in the same gap, has no level in the gap.", "At a charge of 0, it has 3 Cu at 2.53 Å and 1 V at 2.56 Å, where S had 1 V at 2.20 Å and 3 Cu at 2.28 Å, and lies 0.4 Å off the site."], "on_the_method": {"known_error": "This sort of defect wasn't checked systematically, but donors' levels deeper than 0.1 eV were 0.3 eV from measured ones on average, and anion vacancies' 0.5 eV."}}, "run_times": {"this_property": ["Our DFT code, HSE06 single point with band energies (8 atoms, 108 k-points, bands at 5 k-points): 1.9 min on 16 vCPUs (Intel Xeon).", "Our DFT code, HSE06 single point (8 atoms, 108 k-points): 52 s on 16 vCPUs (Intel Xeon).", "Our DFT code, r²SCAN single point with band energies (8 atoms, 108 k-points, bands at 4 k-points): 13 s on 4 vCPUs (Intel Xeon).", "Our DFT code, r²SCAN DFPT Γ-point phonons, permittivity and Born charges with their ground state (8 atoms, 112 k-points, 250-point k-mesh for the density and further k-points of its own for the field's response): 66 s on 16 vCPUs (AMD EPYC).", "pydefect, finite-size charge corrections, 12 runs: 2 to 4 s each on 4 vCPUs, summing to 34 s.", "Its runs, timed or not, include those on the perfect crystal, and the semilocal search for the defect's structures."]}}